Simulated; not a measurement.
{"formula": "V2FeCo", "space_group": "P4/mmm", "property": "magnetic ground state among collinear orders", "method": {"name": "r²SCAN", "program": "dft", "known_error": "On metals of V to Ni other than oxides and halides in our tests, it told rightly whether a magnet has a net moment or is an antiferromagnet in 82 of 96, made strong magnets' net moments 14% too large on average, and gave moments to 13 of 22 that have no magnetic order. Its competing phases and elements may have used any of our builds. Put on one zero, their energies agreed within 0.13 meV per atom in nine of ten, but about one magnetic run in fifty ended in another state."}, "notes": ["The moments are spins alone, and a site's is that within a sphere whose radius is about 0.4 of its atom's shortest bond.", "Moments that are too large can reverse the polarisation's sign, as they do in iron.", "r²SCAN puts the magnetic metals Cr, Fe and Co too low in energy beside many of their compounds, so one that has been made can seem unstable, most of all where that element is among its competing phases.", "In our tests r²SCAN made most magnetic metals' net moments too large, a few by over half. A weak moment can be several times too large, and even a large one may not be real."], "caution": "Some of these results are doubtful; see the notes after them.", "values": {"magnetic_order": "ferrimagnetic", "kind_of_order_is_decided_in_this_method": true, "net_moment_μB_per_formula_unit": 1.24, "magnetisation_T": 0.3, "site_moments_μB": {"V": 0.78, "Fe": -2.05, "Co": 1.45}, "spin_polarisation_at_fermi_level_percent": -11, "list_of_orders": [{"order": "the ground state's order (spins opposed in all of the Fe–V pairs at 2.50 Å, none of the Co–V pairs at 2.50 Å, all of the Co–Fe pairs at 2.88 Å and none of the Fe–Fe pairs at 2.90 Å)", "energy_meV_per_magnetic_atom": -14.9}, {"order": "spins opposed in all of the Fe–V pairs at 2.50 Å, half of the Co–V pairs at 2.50 Å, half of the Co–Fe pairs at 2.88 Å and none of the Fe–Fe pairs at 2.90 Å (0.4 μB on V)", "energy_meV_per_magnetic_atom": -4.3}, {"order": "parallel spins (0.1 μB on V)", "energy_meV_per_magnetic_atom": 0}]}, "structure": {"cell": {"a": 4.069, "c": 2.931}, "sites": [["V", "2e", 0, 0.5, 0.5], ["Fe", "1a", 0, 0, 0], ["Co", "1c", 0.5, 0.5, 0]], "relaxed_in": "r²SCAN", "starting_structure": "a calculated one from the Alexandria database"}, "ground_state": {"method": "r²SCAN", "program": "dft", "energy_above_hull_meV_per_atom": 94}, "notes_on_the_results": {"notes": ["By their coarse meshes of k-points, the list's energies can be several meV off.", "The polarisation is averaged over about 0.1 eV, and is negative since it favours the minority spin.", "The crystal's relaxation began in space group I4/mmm with 8 atoms in the primitive cell, and ended within 0.03 Å of the higher symmetry of space group P4/mmm.", "Spins are opposed in all of the Fe–V pairs at 2.51 Å and in all of the Co–Fe pairs at 2.88 Å.", "This is the lowest state found from 53 collinear starts. The list's distances and energies, per V or Fe or Co atom, are from rougher runs with fewer k-points, on the structure relaxed from parallel spins. With the two compared states relaxed and with the full k-points, this state lies 16.4 meV per V or Fe or Co atom below parallel spins. The list leaves out further states, from +2.9 up."]}}